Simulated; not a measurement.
{"formula": "Cs3CuHg2Cl9", "space_group": "P-3m1", "property": "band gap", "method": {"name": "HSE06, without phonons or spin–orbit coupling", "program": "The DFT code, with its own PAW data", "known_error": "In our tests on 44 magnetic insulators of 3d metals, HSE06 missed the measured gap, mostly an edge of absorption, by 0.7 eV on average, and was usually too wide."}, "notes": ["HSE06 with spin–orbit coupling isn't set up here for magnets.", "Spin–orbit coupling, which is left out, may change this gap.", "The remaining notes are on the crystal's structure and ground state.", "r²SCAN binds monovalent Cu in halides too weakly against divalent Cu and the metal, by 0.3 to 0.5 eV for each Cu atom in our tests against measurement. So it makes the real CuCl, CuBr and CuI unstable, and halides with less Cu too stable.", "Without a U, r²SCAN+rVV10 can turn an insulating oxide or halide with moments into a metal.", "r²SCAN+rVV10 can give a metal moments that are too large, or that the real one lacks, and can choose the wrong order."], "caution": "The crystal's structure or ground state is in some doubt; see the notes after the results.", "values": {"band_gap_eV": 1.1, "gap_type": null, "least_direct_gap_eV": null, "band_gap_with_spin_orbit_eV": null, "sizes_of_the_largest_moments_within_atomic_spheres_μB": {"Cu": 0.67}}, "structure": {"cell": {"a": 7.267, "c": 8.922}, "sites": [["Cs", "1a", 0, 0, 0], ["Cs", "2d", "1/3", "2/3", 0.3327], ["Cu", "1b", 0, 0, 0.5], ["Hg", "2d", "1/3", "2/3", 0.8189], ["Cl", "3e", 0.5, 0, 0], ["Cl", "6i", 0.1581, 0.8419, 0.6561]], "relaxed_in": "r²SCAN+rVV10", "starting_structure": "a calculated one from the Alexandria database"}, "ground_state": {"method": "r²SCAN+rVV10", "program": "dft", "energy_above_hull_meV_per_atom": 24, "band_gap_eV": 0.0, "band_gap_with_spin_orbit_eV": 0.0, "magnetic_order": "antiferromagnetic"}, "notes_on_the_results": {"notes": ["The band edges were sought over the whole zone, but the least direct gap wasn't.", "HSE06's state is the lowest that the DFT code found in a search among other orbitals, spin states and valences, in the ground state's cell and magnetic order.", "It lies 17 meV per atom below the state that HSE06 reaches without a search, which has no gap.", "Its orbitals appear to be complex ones, which carry currents even without spin–orbit coupling, since the DFT code gave up the symmetry between k and −k for them.", "Exact exchange can favour those in a structure that is held symmetric, whereas a distortion might favour real orbitals, with another gap.", "The search can miss a lower state, and doesn't try orders of the charges or orbitals that need a larger cell.", "The gap is from a k-mesh of 9 points, and changes by under 1% on one of 32.", "The structure was relaxed as a metal's, since r²SCAN+rVV10 leaves it no gap.", "The remaining notes are on the crystal's structure and ground state.", "The Cu ions lie on a symmetry axis and, by a rough count from the net moment, may have their d level partly filled. Uniform strains that split it led to no clearly lower state, but no run started from a Jahn–Teller distortion that alternates from ion to ion. So r²SCAN+rVV10 could have missed a gap that needs such a distortion, or an order of the orbitals or charges."]}, "run_times": {"this_property": ["HSE06 single point (30 atoms, 9 k-points, spin-polarised): 39 s on 16 vCPUs (Intel Xeon).", "HSE06 search for a lower state of the electrons (30 atoms, 9 k-points, spin-polarised): 29 min on 16 vCPUs (Intel Xeon).", "HSE06 single point with a search for the band edges (30 atoms, 9 k-points, spin-polarised): 15 min on 16 vCPUs (Intel Xeon).", "HSE06 single point with a search for the band edges, on a denser k-mesh (30 atoms, 32 k-points, spin-polarised): 12 min on 16 vCPUs (Intel Xeon).", "Together these used 15 vCPU-hours."]}}